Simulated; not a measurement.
{"formula": "AgHg2GaSe4", "space_group": "I-42m", "property": "plasma frequency and Fermi velocity", "method": {"name": "r²SCAN+rVV10", "program": "The DFT code and BoltzTraP2 26.3.1", "known_error": "In our tests on 28 metals, its plasma frequencies missed the measured ones by 13% in the median and were mostly too high, most of all in the magnets Fe and FeSn, at 1.7 and 2.6 times the measured."}, "notes": ["The remaining notes are on the crystal's structure and ground state.", "r²SCAN+rVV10 puts Cu's and Ag's filled d levels too high, so such a compound's gap is typically 0.6 to 1.1 eV too narrow, and can close."], "caution": "Some of these results are doubtful; see the notes after them.", "values": {"plasma_frequency_eV": null, "rms_fermi_velocity_1e5_m_per_s": null, "resistivity_times_mean_free_path_1e-16_ohm_m2": null}, "structure": {"cell": {"a": 6.063, "c": 11.613}, "sites": [["Ag", "2a", 0, 0, 0], ["Hg", "4d", 0, 0.5, 0.25], ["Ga", "2b", 0, 0, 0.5], ["Se", "8i", 0.2346, 0.2346, 0.3849]], "relaxed_in": "r²SCAN+rVV10", "starting_structure": "a calculated one, made by putting other elements into a structure from the Materials Project or the Crystallography Open Database and relaxing it with the learned potential PET-OMat"}, "ground_state": {"method": "r²SCAN+rVV10", "program": "dft", "energy_above_hull_meV_per_atom": 14, "magnetic_order": "none"}, "notes_on_the_results": {"notes": ["BoltzTraP2 interpolated the bands from 13022 irreducible k-points. The sums over the Fermi surface are at 300 K, without spin–orbit coupling. The plasma frequency is Drude's, unscreened. All electrons are taken to have one mean free path λ, which isn't calculated. Correlations that make electrons heavier are left out. The figures below failed a check, so they are only a guide, and aren't given as values.", "The plasma frequency is 0.12 eV in the ab plane and 0.14 along c, with a root mean square of 0.13. The root-mean-square velocity is 4.98 × 10⁵ m/s. On their own k-mesh, these sums have 0.001 states per eV and atom at the Fermi level.", "The resistivity times λ is 21000 × 10⁻¹⁶ Ω m² in the ab plane and 17000 along c, with a harmonic mean of 20000. A product of over 999 isn't given as a value, since it is only rough, and the k-mesh's noise can make it far too low.", "With under 0.02 states per eV and atom at the Fermi level the sums are unsure, since the k-meshes may miss or misjudge such small pockets of carriers. The valence and conduction bands overlap by next to nothing, if at all, so the number of carriers depends strongly on the temperature.", "A plasma frequency under 0.2 eV may be mostly the k-mesh's noise."]}, "run_times": {"this_property": ["r²SCAN+rVV10 single point with band energies (8 atoms, 200 k-points, bands at 46 k-points): 24 s on 4 vCPUs (AMD EPYC).", "r²SCAN+rVV10 single point with band energies, 20 runs (8 atoms, 200 k-points): from 15 s (bands at 100 k-points) to 77 s (bands at 1,860 k-points) on 16 vCPUs (AMD EPYC), summing to 16 min.", "BoltzTraP2, band interpolation and Boltzmann transport, 5 runs (8 atoms, 4 bands): from 3 s (46 irreducible k-points) to 18 s (1,590 irreducible k-points) on 4 vCPUs (AMD EPYC), summing to 32 s.", "BoltzTraP2, band interpolation and Boltzmann transport, 2 runs (8 atoms, 4 bands): 1.9 min (4,641 irreducible k-points) and 16 min (13,022 irreducible k-points) on 32 vCPUs.", "Together these used 14 vCPU-hours."]}}